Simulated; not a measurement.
{"formula": "BiSbS3", "space_group": "Pnma", "property": "surface energy and band edges", "of": {"face": "(1 0 1)", "termination": "S, with S at 1.31 Å beneath it as cut"}, "method": {"name": "r²SCAN+rVV10 on a slab, with HSE06 for the band edges that are marked so", "program": "dft", "known_error": "In our tests on ten faces, ionisation energies were on average 0.4 eV off in HSE06 and 0.8 in r²SCAN, and up to 1.1 and 1.7 too low (MgO), and seven faces' affinities 0.3 and 0.4 eV off on average, and up to 0.9 and 1.2; the surface energy is untested."}, "notes": ["The band edges are the crystal's own, and leave out the face's states in the gap.", "Layers, chains or molecules can stay where the learned potential left them, with forces under the limit, so the outer atoms' moves are unsure.", "The cut isn't flat, but goes round some atoms.", "The cut breaks 6.4 Bi–S (2.95 Å) bonds per nm², besides 3.2 Bi–S (3.42 Å) contacts, for the two new faces together.", "The slab is bare and stoichiometric. A learned potential (PET-OMat) chose its cut and starting positions, from which r²SCAN+rVV10 relaxed it, with its middle held. A reconstruction may have been missed.", "The remaining notes are on the crystal's structure and ground state.", "Without spin–orbit coupling, the gap in r²SCAN+rVV10 of a compound of Pb, Bi or Po can be far wider than the real one, as it is in PbTe and Bi₂Te₃.", "With spin–orbit coupling a gap in r²SCAN+rVV10 is usually too narrow, so it needn't be nearer the real one than the gap without."], "caution": "Some of these results are doubtful; see the notes after them.", "structure": {"cell": {"a": 11.317, "b": 3.932, "c": 11.14}, "sites": [["Bi", "4c", 0.0083, 0.25, 0.1695], ["Sb", "4c", 0.3481, 0.25, 0.9595], ["S", "4c", 0.0501, 0.25, 0.624], ["S", "4c", 0.2069, 0.25, 0.3097], ["S", "4c", 0.3775, 0.25, 0.56]], "relaxed_in": "r²SCAN+rVV10", "starting_structure": "a calculated one from the Materials Project", "slab": {"atoms": 60, "thickness_A": 23.8, "surface_cell": {"a": 3.93, "b": 15.88, "gamma": 90.0}}}, "values": {"surface_energy_J_per_m2": 0.37, "ionisation_energy_eV": 6.23, "electron_affinity_eV": 4.89, "ionisation_energy_hse06_eV": 6.48, "electron_affinity_hse06_eV": 4.77, "gap_at_face_eV": 1.09, "filled_surface_states_above_valence_top_eV": 0.24, "tensile_surface_stress_averaged_over_directions_N_per_m": 0.1, "outer_atoms_move_out_from_slab_middle_A": {"S": -0.88}}, "ground_state": {"method": "r²SCAN+rVV10", "program": "dft", "energy_above_hull_meV_per_atom": 2, "magnetic_order": "none"}, "notes_on_the_results": {"notes": ["Relaxing moves S atoms by up to 1.8 Å, so the values are of a face that has rearranged, and may no longer end as it was cut.", "The values leave out spin–orbit coupling, which takes the crystal's gap from 1.34 to 1.04 eV, and can move both band edges."]}, "run_times": {"this_property": ["The learned potential PET-OMat, first guess at the structure, which DFT may not use (20 atoms): 7 s on 4 vCPUs (Intel Xeon).", "The learned potential PET-OMat, screening and relaxations of candidate slabs, 4 runs: from 2.3 min (at most 128 atoms, 1 face) to 7.0 min (at most 128 atoms, 13 faces) on 16 vCPUs (AMD EPYC), summing to 15 min.", "r²SCAN+rVV10 relaxation in a fixed cell (20 atoms, 10 k-points, cell with vacuum, 6 steps): 66 s on 4 vCPUs (Intel Xeon 6975P-C).", "r²SCAN+rVV10 relaxation in a fixed cell (60 atoms, 5 k-points, cell with vacuum, 6 steps): 4 s on one H100 GPU.", "r²SCAN+rVV10 single point, 3 runs (20 atoms): from 11 s (36 k-points) to 55 s (12 k-points, cell with vacuum) on 4 vCPUs (Intel Xeon), summing to 79 s.", "r²SCAN+rVV10 single point (60 atoms, 6 k-points, cell with vacuum): 3 s on one H100 GPU.", "r²SCAN+rVV10 relaxation in a fixed cell, 4 runs (cell with vacuum): from 38 s (40 atoms, 10 k-points, 7 steps) to 78 s (40 atoms, 10 k-points, 14 steps) on 16 vCPUs (AMD EPYC), summing to 3.7 min.", "r²SCAN+rVV10 single point, 6 runs (cell with vacuum): from 14 s (40 atoms, 4 k-points) to 43 s (80 atoms, 6 k-points) on 16 vCPUs, summing to 2.9 min.", "r²SCAN+rVV10 single point, 2 runs (20 atoms): 22 s (8 k-points, cell with vacuum) and 24 s (48 k-points) on 4 vCPUs (AMD EPYC).", "r²SCAN+rVV10 single point with band energies, 3 runs (cell with vacuum): from 55 s (40 atoms, 12 k-points, bands at 21 k-points) to 91 s (80 atoms, 6 k-points, bands at 15 k-points) on 16 vCPUs, summing to 3.7 min.", "r²SCAN+rVV10 single point with band energies, 2 runs (20 atoms, bands at 1 k-point): 21 s (24 k-points) and 23 s (32 k-points) on 4 vCPUs (AMD EPYC).", "HSE06 single point with band energies (20 atoms, 32 k-points, bands at 3 k-points): 53 s on 32 vCPUs (Intel Xeon).", "HSE06 single point, 3 runs (cell with vacuum): from 40 s (20 atoms, 8 k-points) to 3.6 min (60 atoms, 4 k-points) on 16 vCPUs (AMD EPYC), summing to 5.5 min.", "Together these used 9.1 vCPU-hours and 8 s of an H100.", "These runs were for 3 cuts of its faces together."]}}